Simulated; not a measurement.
{"formula": "Rb2S2", "space_group": "P-62m", "property": "point defect", "of": {"defect": "interstitial H"}, "method": {"name": "HSE06 supercell at one k-point, with the atoms held where r²SCAN+rVV10 left them after a search in PBEsol, and corrected for its size", "program": "VASP 6.6.1, with our DFT code for the band gap and the permittivities, and pydefect 0.10.1 for the correction", "known_error": "This sort of defect wasn't checked systematically, but donors' levels deeper than 0.1 eV were 0.3 eV from measured ones on average, and anion vacancies' 0.5 eV; it binds localised holes less deeply than our study in r²SCAN, by up to 2 eV in the widest gaps."}, "notes": ["Charges from +1 to −1 were calculated, in a supercell of 48 atoms whose images lie 10.7 Å apart. There, at one mean-value k-point, away from Γ, VASP relaxed 13 defect structures with PBEsol, and then, with r²SCAN+rVV10, the best at each charge that the defect held. A relaxation stops, often at its first step in the second functional, once it is predicted to gain under 4 meV more in the first or 8 meV in the second, and that gain is counted. One that runs out of steps may have up to 50 meV left. The size correction (after Kumagai and Oba) uses a static permittivity of 4.7 to 6.4 by axis.", "Only its likeliest places were calculated, so a lower one may have been missed. Only the nearest neighbours are listed, so longer bonds may be left out.", "The remaining notes are on the crystal's structure and ground state.", "The gap in r²SCAN+rVV10 is typically 20 to 30% too narrow, by our tests."], "caution": "Some of these results are doubtful; see the notes after them.", "values": {"host_band_gap_eV": 2.67, "stable_charges": [1, -1], "further_charges_may_be_stable": true, "transition_levels": [{"charges": "+1/-1", "above_valence_band_eV": 0.99, "below_conduction_band_eV": 1.69}]}, "structure": {"cell": {"a": 8.855, "c": 5.981}, "sites": [["Rb", "3f", 0.3054, 0, 0], ["Rb", "3g", 0.6408, 0, 0.5], ["S", "2e", 0, 0, 0.3228], ["S", "4h", "1/3", "2/3", 0.1786]], "relaxed_in": "r²SCAN+rVV10", "starting_structure": "a calculated one from the Materials Project"}, "ground_state": {"method": "r²SCAN+rVV10", "program": "our DFT code", "energy_above_hull_meV_per_atom": 0, "magnetic_order": "none"}, "notes_on_the_results": {"notes": ["VASP then ran HSE06 on five of the defect's structures and on the perfect cell, with the atoms held. Those are the states that were stable in r²SCAN or might become so, and the hybrid hasn't tested any other charge. The valence-band top is the perfect cell's highest level, moved by r²SCAN's step from its k-point to the true top, and the gap of 2.7 eV is HSE06's by our DFT code.", "As the Fermi level rises through the gap, the defect's charge goes from +1 to −1. (+1/−1) lies 0.99 eV above the valence-band top and 1.69 eV below the conduction-band bottom. It takes more than one electron at once, but there the charge 0 lies 0.02 eV higher, so near that a negative U isn't shown.", "Counting from the valence-band top, the study from r²SCAN+rVV10's energies, in the same gap, has (+1/0) unsettled at 0.33 eV; (0/−1) at 1.33 eV. That study's energy at a charge of 0 isn't plain r²SCAN's, whose self-interaction tends to spread a carrier. The trapped hole's energy is taken from its orbital, as calculated in the same structure without that carrier.", "At a charge of +1, it has 1 S at 1.37 Å. At a charge of −1, it has 1 S at 1.37 Å.", "With self-interaction taken out, the study in r²SCAN traps a hole 1.33 eV from the valence-band top, at a charge of 0. Methods can differ by half an eV or more on such a carrier, even on one structure.", "In r²SCAN+rVV10 the lowest state at a charge of −1 came from the proton's own structure, and lies 0.35 eV below the best from the other starting structures. From +1 to that state the H stays bonded to S, and one S–S bond lengthens from 2.07 to 3.40 Å.", "HSE06 often makes so wide a gap too narrow, by a few tenths of an eV or, in the widest, by over 2 eV, so levels may lie further from one edge or both than is given, and one just inside the true gap may be missed.", "Another form of this crystal is 1 meV per atom lower, so this one may be unstable to a distortion that this supercell can't hold."]}, "run_times": {"this_property": ["Our DFT code, r²SCAN single point, 2 runs (12 atoms): 10 s (36 k-points) and 16 s (175 k-points) on 4 vCPUs (AMD EPYC).", "Our DFT code, r²SCAN single point with band energies (12 atoms, 36 k-points, bands at 45 k-points): 9 s on 16 vCPUs (AMD EPYC).", "Our DFT code, r²SCAN single point with band energies, 2 runs (12 atoms, 36 k-points): 13 s (bands at 13 k-points) and 15 s (bands at 11 k-points) on 4 vCPUs (AMD EPYC).", "Our DFT code, HSE06 single point (12 atoms, 36 k-points): 38 s on 16 vCPUs (AMD EPYC).", "Our DFT code, r²SCAN single point with band energies (12 atoms, 80 k-points, bands at 4 k-points): 12 s on 4 vCPUs (AMD EPYC).", "Our DFT code, r²SCAN DFPT Γ-point phonons, permittivity and Born charges with their ground state (12 atoms, 45 k-points, further k-points of its own for the field's response): 40 s on 16 vCPUs (AMD EPYC).", "pydefect, finite-size charge corrections, 31 runs: 2 to 6 s each on 4 vCPUs, summing to 1.8 min.", "Its runs, timed or not, include those on the perfect crystal, and the semilocal search for the defect's structures."]}}